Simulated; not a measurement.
{"formula": "Sr3Fe2ZrO9", "space_group": "P-3m1", "property": "lattice thermal conductivity", "of": {"temperature_K": 300}, "method": {"name": "harmonic phonons by finite displacements in r²SCAN+U", "program": "Our DFT code for the forces and phonopy 4.13 for the interpolation, with our own scripts for the force constants and sums", "known_error": "In our tests of r²SCAN, 11 of 136 crystals with a measured structure had an imaginary mode, and in 7 crystals whose lowest mode was at 20i to 73i cm⁻¹, VASP's lay within 9 cm⁻¹ of it."}, "notes": ["The electrons are smeared by 0.15 eV, which weakens any anomaly that comes from the Fermi surface.", "r²SCAN can invent an imaginary mode in a magnetic metal: in our test it gave a stable ferromagnet (hcp Co) a large one, in two programs.", "The k-points can move a metal's low modes far: in our tests a denser mesh raised one by half in one metal, and made a large imaginary one real in another.", "The remaining notes are on the crystal's structure and ground state.", "r²SCAN+U can choose the wrong magnetic order, or give one to a crystal that really has none."], "caution": "Some of these results are doubtful; see the notes after them.", "values": {"conductivity_W_per_m_K": null}, "structure": {"cell": {"a": 5.574, "c": 6.845}, "sites": [["Sr", "1a", 0, 0, 0], ["Sr", "2d", "1/3", "2/3", 0.3203], ["Fe", "2d", "1/3", "2/3", 0.8379], ["Zr", "1b", 0, 0, 0.5], ["O", "3e", 0.5, 0, 0], ["O", "6i", 0.1719, 0.8281, 0.6766]], "relaxed_in": "r²SCAN+U (U = 2.5 eV on Fe)", "starting_structure": "a calculated one from the Alexandria database"}, "ground_state": {"method": "r²SCAN+U", "program": "our DFT code", "energy_above_hull_meV_per_atom": 29, "magnetic_order": "ferromagnetic"}, "notes_on_the_results": {"notes": ["No conductivity was calculated, since the Boltzmann equation needs every phonon to be real.", "The imaginary modes weren't calculated again with more k-points, although too few can make one where the bands are steep.", "There are imaginary modes at 2 of the 4 wavevectors that were calculated. The lowest calculated mode is 86i cm⁻¹ at A. It has 100% of its kinetic energy on O, and moves the atoms mostly perpendicular to c. O moves furthest. So the crystal, as calculated, would distort at 0 K, unless zero-point motion prevents it. Heat can make such a structure stable, which harmonic phonons can't show.", "The remaining notes are on the crystal's structure and ground state.", "The Fe ions lie on a symmetry axis and, by a rough count from the net moment, may have their d level partly filled, and no run started from a Jahn–Teller distortion that alternates from ion to ion. So r²SCAN+U could have missed a gap that needs such a distortion, or an order of the orbitals or charges.", "The crystal comes out as a metal with its U, which suits insulators: a U favours moments, and an order of charges or orbitals that would open a gap can be missed."]}, "run_times": {"this_property": ["Our DFT code, r²SCAN+U single point, 57 runs (spin-polarised): from 16 s (15 atoms, 288 k-points) to 4.3 min (30 atoms, 144 k-points) on 16 vCPUs, summing to 71 min.", "phonopy, phonon spectrum and thermal properties from given force constants (15 atoms): 2 s on 4 vCPUs (AMD EPYC).", "phonopy, phonon density of states from given force constants (15 atoms): 2 s on 4 vCPUs (AMD EPYC).", "Together these used 19 vCPU-hours."]}}